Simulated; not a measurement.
{"fragment": "RhCl", "formula": "RhCl", "covered_by": "N*, 6 in the cell, or 6.0 a nm²", "face": "Rh(111)", "about": "Part of a network of reactions for the thermal atomic layer deposition of Rh on itself. The slab was cut from the crystal at rev-vdW-DF2's lattice (a = 3.811 Å), and is 6.6 Å thick, with its lowest 50% of atoms held. In rev-vdW-DF2's tests of this slab with Cl, CO and an adatom, a finer k-mesh than the energies' moved an energy of adsorption by up to 0.01 eV (0.6%), a wider cell (where the site was the same) by 0.04 eV (2.1%), and more held layers by 0.06 eV (3.0%), where the percentages are of those energies' mean size. The clean slab has no moment in rev-vdW-DF2, but r²SCAN+rVV10 has a magnetic state that is 3 meV an atom lower, which isn't used.", "method": "Plane-wave PAW DFT in our DFT code. rev-vdW-DF2 made the structures and vibrations, from starts that learned potentials proposed, and r²SCAN+rVV10, optB88-vdW and RPBE are single points on those structures. optB88-vdW is close kin to rev-vdW-DF2, so their agreement shows little. RPBE has no dispersion, so it binds large fragments too weakly, to the slab and to each other. A star marks what is adsorbed. Energies are electronic, with no zero-point energy unless they say so. PET-MAD ran with D3 dispersion. The slab is Rh64, with its lowest 32 atoms held, in a cell of 1.01 nm² by 25 Å, with a dipole correction. Its k-mesh is 2×2 shifted for structures and 3×3 shifted for energies, which are extrapolated from a Gaussian smearing of 0.2 eV. Each energy had a search for lower electronic states. rev-vdW-DF2's also tested for a magnet, and the other methods have spin only where it found one. In a bond or a structure the slab's atoms are marked (s) and the layer's (l), and z is from the slab's highest atom under the layer alone. Atoms count as bonded within 1.22 times the sum of their covalent radii plus 0.1 Å, and hollows of different stacking aren't told apart. Wavenumbers are with the slab held still, so by the reduced mass the stretch of a bond to one of its atoms is too low, by up to about half where that atom is much the lighter. The layer is held still too, so the stretch of a heavy atom's bond to one of its light atoms can be several times too low. The layer's copies are spectators, and whatever the equation names is added to them. Every structure has that same count, which stay whole on the slab but are arranged anew, and its energy is taken against the layer alone, as its own search arranged it, which needn't be the lowest way. What is added can squeeze the spectators into the rest of a small cell, which can cost more than on a wide face at this coverage. Only a metal atom that is added, bare or in a complex, may bond to spectators, and not if one of its ligands is their like. Any other bond to one counts as another species, and so as another step. Whether such a layer would form, or last at a process's temperature, isn't tested here.", "the_layer_alone_in_rev-vdW-DF2": {"copies_by_their_bonds": {"N to 3 Rh": 6}}, "known_errors": ["Against 9 binding energies of H, O and small molecules on Ru, Rh and Ir, derived from measurements, the mean absolute error was 0.33 eV (29% of the mean size) in rev-vdW-DF2, 0.49 (43%) in r²SCAN+rVV10, 0.33 (29%) in optB88-vdW and 0.29 (25%) in RPBE. In rev-vdW-DF2, all of them were too strong. RPBE's error is mostly that of NH₃ and two alkanes, which it binds too weakly or not at all. In rev-vdW-DF2, 7 differences between them of over 0.2 eV (0.61 on average) were 25% off, and 100% had the right sign. So rev-vdW-DF2 missed our pass mark (0.2 eV and 25%, with differences under 50% off and 85% right in sign). Trends between faces are barely tested. No measured case had a halogen, a precursor or a large ligand, or was on Mo or a compound.", "In all 26 whole reactions that were checked against tabulated enthalpies (of metal halides, carbonyls and RuO₄), all four methods put the way from the gaseous precursor to the film too far uphill, by a mean 1.6 to 1.9 eV a molecule (47% to 57% of the mean size). Their spread doesn't show this error, and how it's shared among the steps is unknown.", "That check is of clean faces. Among spectators only two values were checked, water's binding among O on Ru and CO's barrier to burning among O on Rh (with 0.44 of a layer, against the measured 0.5), and the mean absolute error was 0.18 eV (20% of the mean size) in rev-vdW-DF2, 0.33 (37%) in r²SCAN+rVV10, 0.18 (21%) in optB88-vdW and 0.27 (30%) in RPBE. These are too few for a pass.", "A lower arrangement may exist. A fragment that is no step's reactant has seldom had such a start.", "Of 161 random states and tops on covered faces, a search twice as long from another seed found one lower by over 0.1 eV for 29 (18%), by 1.12 eV at most, and only a higher one for 25. It found one for 1 of the 2 that had none.", "In 14 random cases with no spin in the narrower cells, VASP's r²SCAN+rVV10 gave the saddles' heights over their two ends within 0.008 eV of this program's on average (1.0% of their mean size), and 0.04 eV at worst."], "search": "The learned potential PET-MAD relaxed 56 starts, and then 32 changes to the lowest. Another learned potential relaxed the lowest again. DFT relaxed 4 of the proposed structures.", "reaction": "Rh(solid) + HCl(g) → RhCl* + 0.5 H2(g)", "its_energy_eV": {"covered": {"rev-vdW-DF2": 0.15, "r²SCAN+rVV10": 0.08, "optB88-vdW": 0.04, "RPBE": 0.6, "range": "0.56 eV, 257% of their mean size (0.11 eV without RPBE)", "signs": "agree"}, "clean": {"rev-vdW-DF2": 0.24, "r²SCAN+rVV10": 0.11, "optB88-vdW": 0.12, "RPBE": 0.54}}, "rise_from_the_clean_face_eV": {"rev-vdW-DF2": -0.09, "r²SCAN+rVV10": -0.03, "optB88-vdW": -0.08, "RPBE": 0.07, "range": "0.16 eV, of values near zero (0.06 eV without RPBE)", "signs": "differ, but only by RPBE's"}, "in_rev-vdW-DF2": {"bonded": "Rh to 3 Rh; Cl to 1 Rh; Rh to a spectator's N (×2)", "bonded_on_the_clean_face": "Rh to 3 Rh; Cl to 1 Rh", "bonds_to_the_slab_Å": {"Rh1–Rh(s)": [2.52, 2.71, 2.86], "Cl2–Rh(s)": [2.44]}, "own_bonds_Å": {"Rh1–Cl2": 2.44}, "bader_charge_e": 0.24, "bader_charges_e": {"Rh1": 0.62, "Cl2": -0.38}, "work_function_eV": {"the_layer_alone": 6.04, "with_it": 5.7}, "wavenumbers_cm-1": "73 83 151 166 188 215", "to_the_nearest_spectators_Å": ["Rh1–N(l) 1.95", "Rh1–N(l) 2.04", "Cl2–N(l) 3.63"], "structure_Å": "Rh1 0.00 0.00 1.84; Cl2 -1.90 1.48 2.18; Rh(s) 0.35 1.96 -0.21; Rh(s) 1.73 -0.42 -0.20; Rh(s) -1.10 -0.40 -0.39; Rh(s) -2.32 1.88 -0.19; N(l) 1.47 1.03 1.09; N(l) -0.81 -1.70 1.04; N(l) -5.05 0.23 0.89"}, "run_times": ["a search for a fragment's layers with the learned potential PET-MAD (84 atoms): 974 s on 16 vCPUs (AMD EPYC).", "anneals by molecular dynamics, and relaxations with a learned potential, and not DFT (70 atoms): 98 s on one shared H100.", "relaxations with a learned potential, and not DFT, 2 runs (70 to 72 atoms): 1 s each on one shared H100.", "rev-vdW-DF2 relaxation of a slab in our DFT code, 8 runs (70 to 72 atoms): 39 to 391 s each on 16 vCPUs (AMD EPYC, Intel Xeon).", "rev-vdW-DF2 single point on a slab in our DFT code, with a search for lower electronic states, 4 runs (70 to 72 atoms): 27 to 447 s each on 16 vCPUs (AMD EPYC, Intel Xeon).", "a search for a fragment's poses with the learned potential PET-MAD (66 atoms): 78 s on 16 vCPUs (AMD EPYC).", "a search for a fragment's poses among spectators with the learned potential PET-MAD (72 atoms): 158 s on 16 vCPUs (Intel Xeon).", "r²SCAN+rVV10 single point on a slab in our DFT code, with a search for lower electronic states, 2 runs (70 to 72 atoms): 173 to 507 s each on 16 vCPUs (AMD EPYC, Intel Xeon).", "optB88-vdW single point on a slab in our DFT code, with a search for lower electronic states, 2 runs (70 to 72 atoms): 40 to 139 s each on 16 vCPUs (AMD EPYC, Intel Xeon).", "RPBE single point on a slab in our DFT code, with a search for lower electronic states, 2 runs (70 to 72 atoms): 114 to 217 s each on 16 vCPUs (Intel Xeon).", "rev-vdW-DF2 force constants of an adsorbate by finite differences in our DFT code (72 atoms): 211 s on 16 vCPUs (AMD EPYC)."]}